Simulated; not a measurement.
{"material": "A free film of antipolar orthorhombic (Pbca) ZrO2 with (001) faces, 6 layers of cations thick, at its crystal's own lattice, bare, doped with 1 × (2 La for Zr and 1 O vacancy) in the cell", "series": ["A free film of ZrO2, 6 layers of cations thick, with 4 in each, at its crystal's own lattice, doped with 1 × (2 La for Zr and 1 O vacancy) in the cell. What changes is the phase and its face.", "A free film of a compound in the phase antipolar orthorhombic (Pbca) with (001) faces, 6 layers of cations thick, at its crystal's own lattice, bare, doped with 1 × (2 La for the host's cation and 1 O vacancy) in the cell. What changes is the compound.", "A free film of antipolar orthorhombic (Pbca) ZrO2 with (001) faces, 6 layers of cations thick, at its crystal's own lattice, bare, doped with 1 × (a dopant's neutral group) in the cell. What changes is the dopant."], "method": "Plane-wave PAW DFT in VASP 6.6.1, with static nuclei and a 600 eV cutoff, on a neutral periodic film of Zr22La2O47 with 14 Å of vacuum and a dipole correction. It was cut from the crystal's r²SCAN+rVV10 structure (indexed on a cell of 10.068, 5.263 and 5.085 Å at 90.0°, 90.0° and 90.0°), with a face of 5.263 × 10.068 Å at 90.0°. Energies are on a 2×1 k-mesh that is shifted off Γ. Levels are on a 2×2 one with Γ, which can miss a band's edge, and so are HSE06's energies, as differences from r²SCAN+rVV10's. One-shot HSE06 is HSE06's energy and levels on r²SCAN+rVV10's orbitals, without self-consistency. There is no vibrational energy, substrate or electrode. The cell has 24 cation sites, 4 in each layer, so the dopants aren't dilute. At each depth the learned potential PET-MAD, with an electrostatic term of ours, searched their sites and surroundings, from the undoped film's r²SCAN+rVV10 structure. Both faces are grooved, as each outer plane has only half of its cations, in ridges. The layers here are equal groups of cations in order of height, so the top one is the ridge and half of the plane under it, and the second has the rest of that plane and half of the next. The middle has that one's other half, so a dopant there can lie as near a face as one in the second layer. Depths count from halfway up the ridge. The dopants stay in the named layers of cations, or for an anion beside them, and anything that only balances their charge may lie about a layer further. The middle is only 2 layers under a face's, so it isn't the bulk. It is both central layers, which dopants may share, so the sign of the vacuum's step there can depend on which the search took. r²SCAN+rVV10 relaxed the lowest few, with every atom free and steps from PET-MAD, and the other functionals' values are single points on the lowest that keeps the phase, or failing that the lowest. For the solution energy the undoped film takes up 2 cations of hexagonal La2O3 and gives off 2 cations of monoclinic ZrO2. By our own mark, a doped film keeps its phase if the bonds of the half of its cations that lie furthest from the dopants are, as vectors, within 0.16 Å of the undoped film's on average.", "known_errors": ["r²SCAN+rVV10's segregation energies, against 4 estimated from annealed surfaces (Y in ZrO2 and Al2O3, Ca in MgO and Mg in Al2O3): 143% off on average (our mark is 50%), and 3 are too large in size; 4 of 4 have the right sign. This missed our marks. Their trends across dopants, and the solution energies, are unchecked.", "The crystals' ionisation energies in HSE06, one-shot or self-consistent, against 9 from photoemission on oxides and GaN: 7% off on average (our mark is 10%), and 3 are too large in size; the changes between them are 71% off (mark 50%), and 24 of 27 go the right way. This missed our marks.", "A search with twice the effort, from another seed, found a lower form, by over 0.05 eV a cell, in 3 of 35 of the dopants' depths that keep their phase. The largest gain was 1.05 eV a cell, or 70% of their mean solution energy.", "In PBEsol, Quantum ESPRESSO's energies for each area differ from VASP's by 1.1% on average, in 82 of our bare films.", "On average over the 319 of our bare ZrO2 films that had both, one-shot HSE06 differs from self-consistent HSE06 by 0.2% in the energy for each area, +0.05 eV (+0.6%) in the ionisation energy and +0.12 eV (+2.4%) in the gap.", "A dopant's own empty level may be further off. One-shot gaps are wider than self-consistent ones by 10% in TiO2, 32% in CeO2, and within 5% of them in our other compounds that had both.", "A doped film often has several nearly tied forms, and which is lowest can change the vacuum's step by 1 eV, or as much as its whole size."], "doubts": ["Some of these results are doubtful; see the notes after them."], "thickness_at_the_crystal's_density_nm": 1.53, "segregation_energy_eV_per_La": {"about": "The film's energy with the dopants there, over that with them in its middle.", "in the top layer": {"r²SCAN+rVV10": -0.99, "r²SCAN": -0.925, "PBEsol": -0.83, "LDA": -0.92, "one-shot HSE06": -0.865, "methods_agree_on_the_sign": "yes"}, "in the second layer": {"r²SCAN+rVV10": -0.248, "r²SCAN": -0.269, "PBEsol": -0.1, "LDA": 0.019, "one-shot HSE06": -0.245, "methods_agree_on_the_sign": "too close to tell"}}, "about_the_edges": "Against the vacuum beside each face. The film's own edges are its last filled and first empty levels, wherever in the film they lie.", "the_undoped_film's_own_edges_eV": {"r²SCAN+rVV10": {"top": {"ionisation_energy": 7.11, "electron_affinity": 3.35}, "bottom": {"ionisation_energy": 7.11, "electron_affinity": 3.35}, "gap": 3.77}, "one-shot HSE06": {"top": {"ionisation_energy": 7.86, "electron_affinity": 2.93}, "bottom": {"ionisation_energy": 7.86, "electron_affinity": 2.93}, "gap": 4.94}}, "about_the_sites": "Coordinations are Hoppe's effective ones, with their weighted bond lengths, and charges are Bader's. A vacancy's place is the undoped film's O site that is left over when the others are paired with the doped film's anions. Those often move so that two or more sites share the vacancy, and another of them, a few Å away, could then as well have been given.", "with_the_dopants": {"in the top layer": {"search": "PET-MAD relaxed 829 starts, of which 1 left the phase, and r²SCAN+rVV10 relaxed 3. Of PET-MAD's starts, 3 came from the forms that like dopants or hosts take. The others ended +0.05 and +0.12 eV from this one.", "r²SCAN+rVV10_change_in_the_bonds_far_from_them_A": 0.02, "that_change_in_each_layer_from_the_top_A": [0.57, 0.17, 0.06, 0.03, 0.02, 0.01], "solution_energy_eV_per_La": {"r²SCAN+rVV10": -0.464, "r²SCAN": -0.435, "PBEsol": -0.462, "LDA": -0.587, "one-shot HSE06": -0.475, "methods_agree_on_the_sign": "yes"}, "change_from_the_undoped_film_in_the_top's_vacuum_over_the_bottom's_eV": {"r²SCAN+rVV10": -2.16, "r²SCAN": -2.17, "PBEsol": -2.02, "LDA": -2.04}, "the_film's_own_edges_eV": {"r²SCAN+rVV10": {"top": {"ionisation_energy": 4.95, "electron_affinity": 1.32}, "bottom": {"ionisation_energy": 7.12, "electron_affinity": 3.48}, "gap": 3.63}, "one-shot HSE06": {"top": {"ionisation_energy": 5.7, "electron_affinity": 1.09}, "bottom": {"ionisation_energy": 7.87, "electron_affinity": 3.26}, "gap": 4.6}}, "r²SCAN+rVV10_sites": [{"what": "La", "depth_under_the_top_layer_A": 0.81, "coordination": 5.9, "bond_A": 2.375, "bader_charge_e": 2.16}, {"what": "La", "depth_under_the_top_layer_A": -1.34, "distances_to_those_before_A": [5.78], "coordination": 4.6, "bond_A": 2.345, "bader_charge_e": 2.1}, {"what": "O vacancy", "depth_under_the_top_layer_A": -1.98, "distances_to_those_before_A": [5.22, 2.14]}]}, "in the second layer": {"search": "PET-MAD relaxed 840 starts, of which 10 left the phase, and r²SCAN+rVV10 relaxed 5. Of PET-MAD's starts, 4 came from the forms that like dopants or hosts take. The others ended +0.05, +0.07, +0.19 and +0.26 eV from this one.", "r²SCAN+rVV10_change_in_the_bonds_far_from_them_A": 0.05, "that_change_in_each_layer_from_the_top_A": [1.03, 0.7, 0.28, 0.07, 0.04, 0.03], "solution_energy_eV_per_La": {"r²SCAN+rVV10": 0.278, "r²SCAN": 0.222, "PBEsol": 0.268, "LDA": 0.352, "one-shot HSE06": 0.144, "methods_agree_on_the_sign": "yes"}, "change_from_the_undoped_film_in_the_top's_vacuum_over_the_bottom's_eV": {"r²SCAN+rVV10": -0.53, "r²SCAN": -0.53, "PBEsol": -0.51, "LDA": -0.51}, "the_film's_own_edges_eV": {"r²SCAN+rVV10": {"top": {"ionisation_energy": 6.58, "electron_affinity": 2.78}, "bottom": {"ionisation_energy": 7.11, "electron_affinity": 3.31}, "gap": 3.8}, "one-shot HSE06": {"top": {"ionisation_energy": 7.33, "electron_affinity": 2.35}, "bottom": {"ionisation_energy": 7.86, "electron_affinity": 2.89}, "gap": 4.97}}, "r²SCAN+rVV10_sites": [{"what": "La", "depth_under_the_top_layer_A": 1.57, "coordination": 6.6, "bond_A": 2.487, "bader_charge_e": 2.17}, {"what": "La", "depth_under_the_top_layer_A": 1.11, "distances_to_those_before_A": [4.14], "coordination": 6.2, "bond_A": 2.453, "bader_charge_e": 2.16}, {"what": "O vacancy", "depth_under_the_top_layer_A": 2.7, "distances_to_those_before_A": [1.94, 4.64]}]}, "in the middle": {"search": "PET-MAD relaxed 812 starts, of which 55 left the phase, and r²SCAN+rVV10 relaxed 3. Of PET-MAD's starts, 5 came from the forms that like dopants or hosts take. The others ended +0.00 and +0.11 eV from this one.", "r²SCAN+rVV10_change_in_the_bonds_far_from_them_A": 0.05, "that_change_in_each_layer_from_the_top_A": [0.03, 0.17, 0.41, 0.42, 0.25, 0.07], "solution_energy_eV_per_La": {"r²SCAN+rVV10": 0.526, "r²SCAN": 0.49, "PBEsol": 0.368, "LDA": 0.333, "one-shot HSE06": 0.389, "methods_agree_on_the_sign": "yes"}, "change_from_the_undoped_film_in_the_top's_vacuum_over_the_bottom's_eV": {"r²SCAN+rVV10": 0.51, "r²SCAN": 0.51, "PBEsol": 0.46, "LDA": 0.46}, "the_film's_own_edges_eV": {"r²SCAN+rVV10": {"top": {"ionisation_energy": 7.08, "electron_affinity": 3.83}, "bottom": {"ionisation_energy": 6.57, "electron_affinity": 3.32}, "gap": 3.26}, "one-shot HSE06": {"top": {"ionisation_energy": 7.83, "electron_affinity": 3.42}, "bottom": {"ionisation_energy": 7.32, "electron_affinity": 2.9}, "gap": 4.41}}, "r²SCAN+rVV10_sites": [{"what": "La", "depth_under_the_top_layer_A": 6.51, "coordination": 6.7, "bond_A": 2.419, "bader_charge_e": 2.15}, {"what": "La", "depth_under_the_top_layer_A": 6.26, "distances_to_those_before_A": [4.83], "coordination": 7.7, "bond_A": 2.464, "bader_charge_e": 2.16}, {"what": "O vacancy", "depth_under_the_top_layer_A": 7.54, "distances_to_those_before_A": [1.99, 4.33]}]}}, "r²SCAN+rVV10_structure_with_the_dopants_in_the_top_layer": {"cell_A": [[5.263, 0.0, 0.0], [0.0, 10.068, 0.0], [0.0, 0.0, 30.8]], "fractional_positions": {"O": "0.1129 0.7803 0.7720; 0.7337 0.5243 0.7115; 0.2520 0.5199 0.7084; 0.2279 0.0255 0.7021; 0.7250 0.0368 0.6986; 0.7381 0.7738 0.6905; 0.2367 0.7647 0.6836; 0.5832 0.2911 0.6442; 0.1078 0.1799 0.6360; 0.7753 0.5209 0.6226; 0.2623 0.4822 0.6224; 0.2749 0.9617 0.6162; 0.7436 0.0172 0.6141; 0.8853 0.7845 0.6012; 0.3943 0.7041 0.5983; 0.3956 0.2059 0.5584; 0.8833 0.2880 0.5584; 0.7517 0.5204 0.5387; 0.2727 0.4721 0.5382; 0.2605 0.9725 0.5344; 0.7796 0.0151 0.5334; 0.1431 0.7066 0.5162; 0.6452 0.7830 0.5134; 0.1369 0.2053 0.4767; 0.6405 0.2869 0.4755; 0.7776 0.5200 0.4553; 0.2544 0.4730 0.4546; 0.2776 0.9739 0.4530; 0.7541 0.0179 0.4521; 0.3878 0.7057 0.4324; 0.8904 0.7862 0.4308; 0.3935 0.2028 0.3936; 0.8933 0.2908 0.3928; 0.7497 0.5218 0.3727; 0.2505 0.9717 0.3716; 0.2756 0.4739 0.3715; 0.7771 0.0187 0.3702; 0.1252 0.7045 0.3474; 0.6241 0.7880 0.3468; 0.2082 0.2416 0.3086; 0.7086 0.2501 0.3084; 0.7201 0.5086 0.2899; 0.2199 0.9831 0.2889; 0.2402 0.4943 0.2867; 0.7402 0.9977 0.2857; 0.2970 0.2052 0.2281; 0.7966 0.2884 0.2280", "La": "0.4635 0.8936 0.7412; 0.9851 0.3643 0.6715", "Zr": "0.0059 0.6596 0.7255; 0.4951 0.6067 0.6630; 0.9756 0.9212 0.6605; 0.4700 0.1061 0.6532; 0.5438 0.3846 0.5808; 0.0482 0.6135 0.5802; 0.5502 0.8708 0.5746; 0.0506 0.1125 0.5737; 0.9790 0.3826 0.4970; 0.4788 0.6077 0.4956; 0.4852 0.1097 0.4946; 0.9868 0.8791 0.4928; 0.5505 0.3745 0.4138; 0.0491 0.1182 0.4130; 0.0486 0.6107 0.4126; 0.5473 0.8789 0.4115; 0.4748 0.6061 0.3306; 0.9763 0.8856 0.3299; 0.9770 0.4069 0.3275; 0.4780 0.0843 0.3266; 0.4851 0.3429 0.2600; 0.9847 0.1500 0.2597"}}, "notes_on_the_results": {"doubts": ["With the host's own atoms put back, the film with the dopants in the second layer relaxes in PET-MAD to 1.26 eV over the undoped film, so its values probably include a lasting rearrangement of the host.", "With the dopants in the top layer, a film of the same atoms with flat faces lies 0.39 eV a cell lower in r²SCAN+rVV10, so the values there hold only while the faces stay grooved.", "With the dopants in the second layer, a film of the same atoms with flat faces lies 0.69 eV a cell lower in r²SCAN+rVV10, so the values there hold only while the faces stay grooved."]}, "run_times": ["a crystal's r²SCAN+rVV10 relaxation in VASP, with steps from PET-MAD, 2 runs (12 to 24 atoms): 274 to 554 s each on 16 vCPUs (AMD EPYC).", "a search of the faces with the learned potential PET-MAD, 6 runs (72 atoms): 166 to 593 s each on 16 vCPUs (AMD EPYC, Intel Xeon).", "a film's r²SCAN+rVV10 relaxation in VASP, with steps from PET-MAD, 18 runs (71 to 72 atoms): 801 to 1,788 s each on 16 vCPUs (AMD EPYC, Intel Xeon).", "relaxations with the learned potential PET-MAD, 4 runs (72 atoms): 52 to 106 s each on 8 vCPUs (AMD EPYC, Intel Xeon).", "a search of the dopants' sites with the learned potential PET-MAD, 12 runs (71 atoms): 206 to 335 s each on 32 vCPUs (AMD EPYC, Intel Xeon).", "a search of the dopants' sites with the learned potential PET-MAD, 3 runs (71 atoms): 71 to 131 s each on 8 vCPUs (Intel Xeon).", "a film's single points in VASP, in r²SCAN+rVV10, r²SCAN, PBEsol and the LDA, with Bader's charges by critic2, 4 runs (71 to 72 atoms): 1,736 to 5,002 s each on 16 vCPUs (AMD EPYC, Intel Xeon).", "a film's one-shot HSE06 single point in VASP, after one in r²SCAN+rVV10, 4 runs (71 to 72 atoms): 1,267 to 1,931 s each on 32 vCPUs (AMD EPYC, Intel Xeon).", "a crystal's single points in VASP, in r²SCAN+rVV10, r²SCAN, PBEsol and the LDA, with Bader's charges by critic2, 2 runs (5 to 24 atoms): 186 to 323 s each on 8 vCPUs (AMD EPYC, Intel Xeon).", "a crystal's one-shot HSE06 single point in VASP, after one in r²SCAN+rVV10 (24 atoms): 269 s on 16 vCPUs (AMD EPYC).", "a crystal's r²SCAN+rVV10 relaxation in VASP, with steps from PET-MAD (5 atoms): 461 s on 8 vCPUs (AMD EPYC).", "a crystal's one-shot HSE06 single point in VASP, after one in r²SCAN+rVV10, 2 runs (5 to 12 atoms): 155 to 197 s each on 8 vCPUs (AMD EPYC).", "a crystal's single points in VASP, in r²SCAN+rVV10, r²SCAN, PBEsol and the LDA, with Bader's charges by critic2 (12 atoms): 179 s on 16 vCPUs (AMD EPYC)."]}